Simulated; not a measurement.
{"formula": "Sr3O2(AsO4)", "space_group": "Cmc2_1", "property": "surface energy and band edges", "of": {"face": "(1 1 1)", "terminations": ["Sr, with Sr at 0.48 Å and SrO4 at 1.04 Å beneath it as cut", "Sr, with 2 O at 0.29 Å beneath it as cut"]}, "method": {"name": "r²SCAN on a slab", "program": "dft"}, "notes": ["The cut breaks 18.7 Sr–O (2.38 to 2.98 Å) bonds per nm², for the two new faces together.", "The slab's two sides differ, so its energy and stress are their means, and any pair of numbers is in the order of the terminations.", "The slab is bare and stoichiometric. A learned potential (PET-OMat) chose its cut.", "The remaining notes are on the crystal's structure and ground state.", "Where the moments lie on non-metals, the gap in r²SCAN can be far narrower than a hybrid functional's.", "r²SCAN can choose the wrong magnetic order, or give one to a crystal that really has none."], "caution": "Some of these results are doubtful; see the notes after them.", "structure": {"cell": {"a": 9.915, "b": 12.426, "c": 5.418}, "sites": [["Sr", "4a", 0, 0.1035, 0], ["Sr", "8b", 0.1947, 0.3915, 0.0338], ["As", "4a", 0, 0.3057, 0.5755], ["O", "4a", 0, 0.2945, 0.2637], ["O", "4a", 0, 0.4353, 0.6765], ["O", "8b", 0.1375, 0.2453, 0.7011], ["O", "8b", 0.1619, 0.009, 0.2688]], "relaxed_in": "r²SCAN", "starting_structure": "a calculated one from the Alexandria database", "slab": {"atoms": 120, "thickness_A": 26.7, "surface_cell": {"a": 7.95, "b": 9.59, "gamma": 100.4}}}, "values": {"mean_surface_energy_J_per_m2": null, "ionisation_energy_eV": null, "electron_affinity_eV": null}, "ground_state": {"method": "r²SCAN", "program": "dft", "energy_above_hull_meV_per_atom": 83, "magnetic_order": "antiferromagnetic"}, "notes_on_the_results": {"notes": ["Those differ slightly, which adds to the error of any difference between the runs, and can by itself fail a check.", "As cut, the slab has an electric field inside, from a polar cut or from charge that passes between its sides, and it wasn't relaxed. Another termination of this face needn't have one. Such a field tilts a slab's levels, and makes its energy depend on its thickness. So its figures are unreliable, and none is given as a value.", "The remaining notes are on the crystal's structure and ground state.", "In its magnetic order, a distortion strains the crystal by up to 0.4% and shifts atoms by up to 0.08 Å, which is averaged out in the structure that is given."], "on_the_method": {"known_error": "None applies, since it gives no value."}}, "run_times": {"this_property": ["The learned potential PET-OMat, first guess at the structure, which DFT may not use (40 atoms): 16 s on 4 vCPUs (AMD EPYC).", "The learned potential PET-OMat, screening and relaxations of candidate slabs, 7 runs: from 10 s (at most 96 atoms) to 15 min (at most 200 atoms, 6 faces) on 16 vCPUs, summing to 38 min.", "r²SCAN single point, 18 runs (spin-polarised): from 14 s (40 atoms, 16 k-points) to 19 min (120 atoms, 25 k-points, cell with vacuum) on 16 vCPUs, summing to 2.0 h.", "r²SCAN single point, 6 runs (spin-polarised): from 4.2 min (40 atoms, 420 k-points) to 74 min (240 atoms, 20 k-points, cell with vacuum) on 32 vCPUs, summing to 3.5 h.", "r²SCAN relaxation in a fixed cell, 3 runs (4 k-points, spin-polarised, cell with vacuum): from 2.6 min (80 atoms, 5 steps) to 9.4 min (120 atoms, 15 steps) on 16 vCPUs, summing to 20 min.", "r²SCAN relaxation in a fixed cell, 2 runs (9 k-points, spin-polarised, cell with vacuum): 23 min (160 atoms, 7 steps) and 83 min (240 atoms, 13 steps) on 32 vCPUs (Intel Xeon).", "r²SCAN single point with band energies, 2 runs (spin-polarised): 14 s (40 atoms, 12 k-points, bands at 1 k-point) and 20 min (120 atoms, 4 k-points, bands at 14 k-points, cell with vacuum) on 16 vCPUs (Intel Xeon).", "r²SCAN single point with band energies (240 atoms, 20 k-points, bands at 14 k-points, spin-polarised, cell with vacuum): 90 min on 32 vCPUs (Intel Xeon).", "HSE06 single point with band energies (40 atoms, 12 k-points, bands at 6 k-points, spin-polarised): 2.3 min on 32 vCPUs (Intel Xeon).", "HSE06 single point (80 atoms, 4 k-points, spin-polarised, cell with vacuum): 5.3 min on 16 vCPUs (AMD EPYC).", "r²SCAN single point (120 atoms, 6 k-points, spin-polarised, cell with vacuum): 68 min on 16 vCPUs (AMD EPYC).", "Together these used 291 vCPU-hours.", "These runs were for 7 cuts of its faces together."]}}